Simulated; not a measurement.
{"formula": "MgAl2S4", "space_group": "R-3m", "property": "point defect", "of": {"defect": "Mg vacancy"}, "method": {"name": "r²SCAN+rVV10 supercell at one k-point, searched from several starting structures in PBEsol, corrected for its size, and set against HSE06's band edges", "program": "VASP 6.6.1, with our DFT code for the band edges and the permittivity, and pydefect 0.10.1 for the correction", "known_error": "This sort of defect wasn't checked systematically, but donors' levels deeper than 0.1 eV were 0.4 eV from measured ones on average, and anion vacancies' 0.6 eV, and localised holes were up to 0.8 eV too deep; formation energies were 0.5 eV off for Schottky and Frenkel pairs, nearly all in halides, and a like calculation of neutral oxygen vacancies was 0.8 eV off."}, "notes": ["Charges from +2 to −2 were calculated, in a supercell of 49 atoms whose images lie 9.8 Å apart. There, at one mean-value k-point, away from Γ, VASP relaxed 20 defect structures with PBEsol, and then, with r²SCAN+rVV10, the best at each charge that the defect held. A relaxation stops, often at its first step in the second functional, once it is predicted to gain under 4 meV more in the first or 8 meV in the second, and that gain is counted. One that runs out of steps may have up to 50 meV left. The size correction (after Kumagai and Oba) uses a static permittivity of 5.8 to 8.6 by axis.", "The remaining notes are on the crystal's structure and ground state.", "The gap in r²SCAN+rVV10 is typically 20 to 30% too narrow, by our tests."], "caution": "Some of these results are doubtful; see the notes after them.", "values": {"host_band_gap_eV": 2.98, "stable_charges": null, "transition_levels": [{"charges": "+1/0", "above_valence_band_eV": null, "below_conduction_band_eV": null}, {"charges": "0/-1", "above_valence_band_eV": null, "below_conduction_band_eV": null}, {"charges": "-1/-2", "above_valence_band_eV": null, "below_conduction_band_eV": null}], "formation_energy_with_fermi_level_at_valence_band_top_eV": {"+2": null, "+1": null, "0": null, "-1": 3.47, "-2": 4.87}, "formation_energy_with_fermi_level_in_mid_gap_eV": 1.89, "growth_for_these_energies": {"favours_the_defect": "most", "chemical_potentials_from_elements_at_0_K_eV": {"Mg": -3.38}, "in_equilibrium_with": ["the phases into which the crystal would decompose, in its place", "solid MgS from the Materials Project", "solid MgS₂ (structure by analogy)"]}, "opposite_growth": {"chemical_potentials_from_elements_at_0_K_eV": {"Mg": -1.3}, "in_equilibrium_with": ["the phases into which the crystal would decompose, in its place", "elemental Al", "solid Al₂S₃ from the Materials Project", "solid MgS from the Materials Project"], "adds_to_formation_energy_eV": 2.08}, "unpaired_electrons": {"+1": null, "0": null, "-1": 1, "-2": 0}, "capture_of_a_carrier": {"charge_before": -1, "captures": "electron", "zero_phonon_line_eV": 1.59, "relaxation_energy_eV": 0.54, "mean_phonon_energy_meV": 42, "huang_rhys_factor": 13.0, "classical_barrier_to_nonradiative_capture_eV": 0.5, "emission_peak_if_radiative_eV": 1.04, "emission_width_at_300_K_eV": 0.43}}, "structure": {"cell": {"a": 3.685, "c": 36.643}, "sites": [["Mg", "3a", 0, 0, 0], ["Al", "6c", 0, 0, 0.2369], ["S", "6c", 0, 0, 0.1224], ["S", "6c", 0, 0, 0.2957]], "relaxed_in": "r²SCAN+rVV10", "starting_structure": "a calculated one from the Materials Project"}, "ground_state": {"method": "r²SCAN+rVV10", "program": "our DFT code", "energy_above_hull_meV_per_atom": 38, "magnetic_order": "none"}, "notes_on_the_results": {"notes": ["Aligned by the mean electrostatic potential, HSE06's valence-band top lies 0.43 eV below r²SCAN+rVV10's, and its conduction-band bottom 0.10 eV above r²SCAN+rVV10's, whose gap is 2.45 eV with the supercell's settings. Unless it is said below, a deep level stays put while those edges move, so its depth changes by that edge's shift.", "The level (0/−1) isn't settled, since if the localised hole comes out too deep, it comes out too near the valence band. At the level (−1/−2) the hole is localised on a pair of S that were 3.59 Å apart. Its energy is taken from the orbital that it empties, in the distorted cell with that orbital filled, since r²SCAN would spread it out, and moves with the valence-band top from r²SCAN to HSE06.", "At a charge of −2, its 6 nearest S (at first 2.54 Å away) move about 0.05 Å inwards. At a charge of 0, its 6 nearest S (at first 2.54 Å away) move by up to 0.1 Å outwards and 0.4 Å inwards, and two S have formed a bond of 2.12 Å. At a charge of +1, with one unpaired electron and 57% of the atoms' spin on three S, its 6 nearest S (at first 2.54 Å away) move by up to 0.1 Å outwards and 0.4 Å inwards, and two S have formed a bond of 2.12 Å. At a charge of −1 the defect has the localised hole. It is shared by two S, which close from 3.59 to 3.27 Å and hold 40% and 33% of its orbital.", "At a charge of +2 it or the atoms near it can rearrange, but the best such structure that was found didn't come out stable: one S atom nearby moves 1.7 Å, and then has 2 S at 2.08 Å and 1 Al at 2.50 Å.", "These energies put the crystal 10 meV per atom above its competing phases of other formulas, which is within the functional's error, so it is taken as level with them, which narrows the chemical potentials' range or fixes them.", "At a charge of −1 the defect can capture an electron from the conduction-band bottom, which frees 1.59 eV. The atoms then move, by 1.9 amu^½ Å in mass-weighted distance, and give 0.54 eV to phonons, so the emission peaks at 1.04 eV. Of that relaxation, 0.20 eV is the correction for the cell's size, mostly for the ions' polarisation beyond it. The motion and its forces are only those within the cell. By the forces that set off that motion, the phonons' mean energy is 42 meV, and so the Huang–Rhys factor is 13. That makes the band 0.35 eV wide at half its height in the cold, and 0.43 eV at 300 K. The two states' parabolas cross 0.50 eV up, which is the classical barrier to capture without light. Any error in HSE06's gap passes into these energies. Stiff modes rule the phonons' mean energy, so the Huang–Rhys factor is a lower bound. In our tests in GaN, this method's emission peaks were 0.15 to 0.9 eV too low.", "At a charge of +2 at least one starting structure didn't settle, or rearranged the whole cell, and is left out. At a charge of 0 or above, the vacancy's holes can bond the anions around it in many ways. So further starting structures brought those anions together, or moved one towards the empty site. The most promising new structures, if any, were also relaxed in r²SCAN+rVV10, and count where it finds them clearly lower. A still lower one isn't ruled out.", "Where this defect's charge is +2, an atom has left its site, or a carrier lies some way off, so the defect has no clear centre. The size correction's point charge is then put at whichever of several places, among the defect's parts, makes the correction largest. One point charge describes so extended a defect only roughly, so that energy and its levels are less sure.", "With the Fermi level at the valence-band top, Al on Mg's site and a distant vacancy of Al together cost 2.2 eV less, so there this vacancy may turn into such a pair.", "With the Fermi level near enough to the conduction-band bottom its energy is below zero, so it would form until it had pushed the Fermi level back.", "Only the nearest neighbours are listed, so longer bonds may be left out. HSE06 often makes so wide a gap too narrow, by a few tenths of an eV or, in the widest, by over 2 eV, so levels may lie further from one edge or both than is given, and one just inside the true gap may be missed. The edges' error also passes into the formation energies of charged states, and of those with a shallow or localised carrier.", "Separate calculations, on this crystal or similar ones, suggest that, at a charge of +2, +1 or 0, the vacancy may have a lower structure than this search found, in which an atom of another element has left its own site for the empty one. So the values that this is estimated to change most aren't given, and others may be off by some tenths of an eV. The other values and notes are for the structures that were found, which may persist behind a barrier that wasn't calculated.", "At one or more charges, the potentials at the distant atoms, on which the correction for the supercell's size is aligned, disagree among themselves. So that correction is unusually uncertain there, and the values that it's likeliest to spoil aren't given.", "The remaining notes are on the crystal's structure and ground state.", "The crystal lies 38 meV per atom above another structure of this formula, a measured one (COD 1536643) in space group Pnma."]}, "run_times": {"this_property": ["Our DFT code, r²SCAN single point, 2 runs (7 atoms): 4 s (100 k-points) and 5 s (256 k-points) on 4 vCPUs (AMD EPYC).", "Our DFT code, r²SCAN single point with band energies, 2 runs (7 atoms, 100 k-points): 4 s (bands at 19 k-points) and 5 s (bands at 59 k-points) on 4 vCPUs (AMD EPYC).", "Our DFT code, HSE06 single point with band energies (7 atoms, 100 k-points, bands at 2 k-points): 28 s on 16 vCPUs (AMD EPYC).", "Our DFT code, r²SCAN single point with band energies (7 atoms, 128 k-points, bands at 4 k-points): 8 s on 4 vCPUs (AMD EPYC).", "Our DFT code, r²SCAN DFPT Γ-point phonons, permittivity and Born charges with their ground state (7 atoms, 121 k-points, further k-points of its own for the field's response): 15 s on 16 vCPUs (AMD EPYC).", "pydefect, finite-size charge corrections, 26 runs: 2 to 4 s each on 4 vCPUs (AMD EPYC), summing to 64 s.", "Its runs, timed or not, include those on the perfect crystal, and any on an element, but not those behind its hull of competing phases."]}}